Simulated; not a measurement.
{"formula": "RbK3Np2Se6", "space_group": "C2/m", "property": "Mössbauer parameters", "of": {"nucleus": "237Np"}, "method": {"name": "r²SCAN+rVV10", "program": "dft", "known_error": "In our tests its isomer shifts missed 6 measured ones by 6 mm/s on average, of a range of 92."}, "notes": ["The parameters are for atoms at rest. They are calculated with harder PAW data than usual. Velocities are for the γ ray of 59.54 keV. The coupling is eQVzz, for the ground level's tabulated quadrupole moment Q of +3886 mb (Stone, IAEA, INDC(NDS)-0833, 2021).", "The isomer shift is against NpAl₂, from the density at the nucleus by a straight line that is fitted to the measured shifts of 6 sites. So few sites, of which only one is in a metal, make the known error itself unsure. The one of Np(VI) was missed by 16 mm/s when it was left out of the fit. We haven't compared this nucleus's calculated couplings with measured ones.", "Spin–orbit coupling is left out, which can move the gradients at and beside Np. In our tests it moved some heavy elements' by next to nothing, and Bi's in Bi₂Se₃ by over half.", "The gradients are those of the magnetic state, whose order, uneven filling of the orbitals or slight distortion can give a site a gradient or an asymmetry that the structure's symmetry forbids.", "The remaining notes are on the crystal's structure and ground state.", "A partly filled 5f shell has several states in r²SCAN, and a calculation can end in one that is up to 0.1 eV per atom above the lowest, with another gap and another ranking of the magnetic orders.", "The ground state's moments on neptunium are the spins alone, without the orbital moments that spin–orbit coupling brings. The real moments on neptunium, and their order, may be quite different, or they may vanish.", "r²SCAN puts the filled 5f levels of neptunium too high and the empty ones too low, so the real gap may be much wider than r²SCAN's.", "With spin–orbit coupling a gap in r²SCAN+rVV10 is usually too narrow, so it needn't be nearer the real one than the gap without.", "r²SCAN+rVV10 can choose the wrong magnetic order, or give one to a crystal that really has none."], "caution": "The crystal's structure or ground state is in some doubt; see the notes after the results.", "structure": {"cell": {"a": 19.48, "b": 4.313, "c": 9.263, "beta": 104.09}, "sites": [["Rb", "2a", 0, 0, 0], ["K", "2c", 0, 0, 0.5], ["K", "4i", 0.3459, 0, 0.1636], ["Np", "4i", 0.3308, 0, 0.6641], ["Se", "4i", 0.1771, 0, 0.1362], ["Se", "4i", 0.1779, 0, 0.5563], ["Se", "4i", 0.4724, 0, 0.7249]], "relaxed_in": "r²SCAN+rVV10", "starting_structure": "a calculated one from the Alexandria database"}, "values": {"sites": {"Np": {"isomer_shift_mm_per_s": 1, "quadrupole_coupling_mm_per_s": null}}}, "ground_state": {"method": "r²SCAN+rVV10", "program": "dft", "energy_above_hull_meV_per_atom": 46, "magnetic_order": "antiferromagnetic"}, "notes_on_the_results": {"notes": ["At Np the calculation gives a quadrupole coupling eQVzz of +20.11 mm/s, from Vzz = +10.3 along c and η = 0.64, with Vzz in 10²¹ V/m².", "No quadrupole coupling is given as a value, since the f shell may be partly filled, and this calculation can't be relied on for which of its orbitals are filled.", "No hyperfine field is given, since at Np it usually comes mostly from the 5f electrons' orbital moment, which needs spin–orbit coupling.", "The remaining notes are on the crystal's structure and ground state.", "The ground state's band edges weren't searched for again with spin–orbit coupling, so its gap with that may be too wide."]}, "run_times": {"this_property": ["r²SCAN+rVV10 single point with electric field gradients (24 atoms, 60 k-points, spin-polarised, 800 eV cutoff): 29 min on 32 vCPUs (Intel Xeon)."]}}